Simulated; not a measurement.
{"formula": "LaIn", "space_group": "Pm-3m", "property": "optical response and colour of a metal", "method": {"name": "r²SCAN", "program": "dft", "known_error": "In our tests on 21 metals, its reflectance near 633 nm missed the measured one by 4 percentage points in the median, but by 19 to 28 in copper, TiN and AuAl₂, and in an earlier test by 38 in VN."}, "notes": ["The spectrum is that of independent particles, without local fields or spin–orbit coupling. The free electrons' damping isn't calculated, but taken as 0.1 eV. The transitions between bands are smeared by 0.1 eV, and their lifetimes, which would smooth peaks and dips, are left out.", "A reflectance is a flat surface's at normal incidence, and the colour is that of its mirror reflection in daylight. They and ε are means over polarisations. The film is free-standing and has that mean ε, and the sunlight is AM1.5G. The sphere is far smaller than the wavelength, and a value for a range is a mean over photon energy. The dip is the lowest clear local minimum from 390 to 750 nm, and its place is only rough.", "r²SCAN misplaces the f levels of La, so the transitions from or to them are unreliable.", "The lowest plasmon is taken as the first energy at which ε₁ rises through zero with an ε₂ under 2, or under 5 if that zero is sharp. The strongest peak of energy loss can lie far higher. Over 8 eV ε₁ often grazes zero, so the plasmon can be many eV wide, and another zero could have counted. Its energy hasn't been tested against measurement."], "values": {"unscreened_plasma_energy_of_free_electrons_eV": 3.19, "lowest_plasmon_eV": 10.16, "interband_onset_eV": null, "reflectance_percent": {"450 nm": 57, "550 nm": 62, "633 nm": 56, "650 nm": 57}, "permittivity_at_633_nm": {"ε1": -1.9, "ε2": 21}, "dip_in_reflectance": {"wavelength_nm": 650, "reflectance_percent": 56}, "interband_ε2": {"0.5 eV": 12, "0.75 eV": 33, "1 eV": 56, "1.25 eV": 45, "1.5 eV": 34, "2 eV": 22, "3 eV": 9.3, "5 eV": 5.0}, "plasmonic_quality_−ε1/ε2_at_633_nm": 0.09, "colour_CIELAB": {"L*": 82, "a*": -5, "b*": 2, "C*": 6}, "sunlight_absorbed_by_an_opaque_piece_percent": 38, "daylight_through_a_10_nm_film_percent": 21, "absorption_of_a_small_sphere_in_water_um2_per_um3": {"400 to 700 nm": 19, "700 to 1350 nm": 3.9}, "mean_interband_ε2_from_800_to_2500_nm": 39}, "structure": {"cell": {"a": 3.957}, "sites": [["La", "1a", 0, 0, 0], ["In", "1b", 0.5, 0.5, 0.5]], "relaxed_in": "r²SCAN", "starting_structure": "a calculated one from the Materials Project"}, "ground_state": {"method": "r²SCAN", "program": "dft", "energy_above_hull_meV_per_atom": 0, "magnetic_order": "none"}, "notes_on_the_results": {"notes": ["The mean ε₁ first rises through zero at 0.43 eV, but with an ε₂ of 20 that is too damped to count as a plasmon. The lowest zero that is sharp, or has little loss, is the plasmon at 10.16 eV.", "Up to 8 eV, the mean ε₂ of the transitions between bands has local peaks of 56 at 1.0 eV, 12 at 3.5 eV, 6.9 at 4.7 eV and 8.4 at 5.6 eV. It is already over 1 at 0.3 eV, the lowest energy that is looked at, so no onset is given. A clear window, in which it stays under 1 just above the plasmon, is looked for only where the plasmon lies under 5 eV.", "Between 0.5 and 5 eV, a small sphere of it in water absorbs with its most prominent peak at 4.10 eV, where its cross-section for each volume is 92 μm² per μm³ and ε is −2.4 + 4.5i. The sphere's plasmon needs ε₁ near −3.5 and a small ε₂."]}, "run_times": {"this_property": ["r²SCAN single point with independent-particle optics (2 atoms, 11×11×11 k-mesh, 30 empty bands): 46 s on 4 vCPUs (Intel Xeon)."]}}